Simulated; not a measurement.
{"formula": "MnIr3Al4", "space_group": "Pmmm", "property": "orbital make-up of the electronic states", "method": {"name": "r²SCAN, with Löwdin's projections of the states", "program": "our DFT code", "known_error": "In our tests on 61 crystals, our DFT code and VASP agreed within 0.05 eV on a centre and 1 point on a share nine times in ten, but another choice of orbitals often changes a share by 10 to 60% of itself, and typically moves a centre by 0.1 eV, or by 0.3 for an early metal's d and 0.7 for a metal's p."}, "notes": ["Our DFT code projects the states on free atoms' orbitals, made orthogonal by Löwdin's method, and our own script averages over energy, so counts and shares are approximate.", "A shell's centre is the mean energy of the middle 80% of its filled states, over all its element's atoms, and its marks are the means around their 10% and 90% points. Its count includes its share of the bonds, so a formally empty shell has one too.", "Energies are from the Fermi level, and states are counted down to −12 eV, or −17 for Al 3p. A shell may have gaps between its marks, so its centre is a mean and needn't be a level. Weight in a distant band can pull a mark far out, and the centre too.", "Densities of states are of both spins, and are converged to about 5%, except beside narrow peaks and in dips. Those at the Fermi level are averaged over about 0.1 eV, so beside a steep edge they take in its tail.", "The rest of the states lies in shells that aren't named, such as most elements' outer s, or in no orbital, as between the atoms. Most metals' empty p shells aren't projected on, so their neighbours' counts and shares take in part of that weight.", "These states are calculated without spin–orbit coupling, which would split Ir 5d.", "The remaining notes are on the crystal's structure and ground state.", "r²SCAN can give a metal moments that are too large, or that the real one lacks, and can choose the wrong order."], "structure": {"cell": {"a": 2.989, "b": 4.235, "c": 8.507}, "sites": [["Mn", "1a", 0, 0, 0], ["Ir", "1c", 0, 0, 0.5], ["Ir", "2r", 0, 0.5, 0.2488], ["Al", "1f", 0.5, 0.5, 0], ["Al", "1h", 0.5, 0.5, 0.5], ["Al", "2s", 0.5, 0, 0.2508]], "relaxed_in": "r²SCAN", "starting_structure": "a calculated one from the Alexandria database"}, "values": {"filled_shells": {"Mn 3d": {"electrons_per_atom": 5.8, "centre_eV": -2.73, "lower_mark_eV": -4.9, "upper_mark_eV": -0.8}, "Ir 5d": {"electrons_per_atom": 8.2, "centre_eV": -3.88, "lower_mark_eV": -6.5, "upper_mark_eV": -1.9}, "Al 3p": {"electrons_per_atom": 2.2, "centre_eV": -5.11, "lower_mark_eV": -9.0, "upper_mark_eV": -1.7}}, "states_at_the_fermi_level_per_eV_per_atom": 0.32, "mean_states_per_eV_per_atom_in_ranges_from_the_fermi_level": {"−1.5 to 0 eV": 0.29, "−0.3 to 0 eV": 0.29, "0 to 0.3 eV": 0.39, "0 to 1.5 eV": 0.47}, "shares_at_the_fermi_level_percent": {"Mn 3d": 36, "Ir 5d": 33, "Al 3p": 19, "the rest": 13}, "states_at_the_fermi_level_per_eV_per_atom_of_its_element": {"Mn 3d": 0.93, "Ir 5d": 0.29, "Al 3p": 0.12}}, "ground_state": {"method": "r²SCAN", "program": "our DFT code", "energy_above_hull_meV_per_atom": 59, "magnetic_order": "ferromagnetic"}, "notes_on_the_results": {"notes": ["Within 1.5 eV of the Fermi level the density of states, per eV and atom and averaged over about 0.1 eV, is highest (0.55) at +0.80 eV. Within 1.5 eV of the Fermi level it is lowest (0.21) at −0.65 eV."]}, "run_times": {"this_property": ["Our DFT code, r²SCAN single point with density of states, 2 runs (8 atoms, 2,816-point k-mesh for the density of states, spin-polarised): 2.1 min (432 k-points) and 3.8 min (1,638 k-points) on 16 vCPUs (AMD EPYC)."]}}